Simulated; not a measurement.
{"material": "amorphous Zr₀.₆Si₀.₄O₂ on 4H-SiC", "family": "amorphous insulators on GaN and silicon carbide", "design": {"channel": "4H-SiC", "host": "Zr", "guest": "Si", "share": 0.4, "nitrogen": 0}, "what": "one periodic stack of amorphous Zr₀.₆Si₀.₄O₂ and 4H-SiC(0001), with two interfaces", "formula": "Zr20C120H24O78Si133", "method": "Quenched from the melt with the learned potential PET-MAD, and partly relaxed in r²SCAN with the channel's inner planes held. The barriers use this stack's line-up, HSE06 edges for the channel, and dielectric-dependent PBE0 edges for the vibrating glass. The channel is two mirrored halves, whose backs are capped with hydrogen and face each other across a gap.", "check_against_measurements": {"summary": "Barriers for holes were compared with 18 photoemission values from three groups, mostly of simple oxides on GaN. A change of insulator within one group's values was 0.63 eV off, against 1.03 eV for predicting no change, but among the metal oxides alone it was hardly better than predicting no change. Barriers for electrons failed the same check (1.6 eV off, no better than no change), and oxynitrides, the interface's own dipole and the other properties are unchecked.", "properties": {"barrier for holes": {"bar": "missed, with an error in a change of 0.63 eV, where 0.5 was allowed and predicting no change gives 1.03", "least_change_taken_as_resolved": "0.65 eV"}}, "failed": {"barrier for electrons": "an error in a change of 1.63 eV, against a bar of 0.50 and 1.60 for predicting no change"}}, "known_limit": "Against 12 measured cases on GaN and SiC, ten of this method's conduction edges were within about 0.8 eV, as often high as low. MgO's was about 3 eV too low, and that of an oxide of Al and Ti 1.5 eV too high. So a change in the barrier for electrons between insulators was no better than predicting none.", "caveats": ["By our own rule, a cell is partly crystallised if its cations' strongest Bragg peak is over half a perfect crystal's. Glassy ones have 0.15 to 0.4 of it, and some lie between.", "The hybrid's gaps of these glasses can miss those of real films by about 2 eV either way. Silica's is 9.9 eV against a measured 8.9 (Afanas'ev and Stesmans, 2000), and MgO's barriers on GaN are 2.3 eV for holes and 0.1 for electrons, against a measured 1.2 and 2.8 (Supardan and colleagues, 2019)."], "quench_ps": 13.8, "partly_crystallised": false, "strongest_bragg_peak_of_the_cations": 0.248, "barriers_ev": {"electrons": 1.271, "holes": 2.318}, "r2scan_gap_at_one_k_point_ev": 3.092, "largest_force_left_ev_angstrom": 0.05, "structure_from_learned_potential": {"lattice_angstrom": [[9.228, 5.328, 0.0], [-9.228, 5.328, 0.0], [0.0, 0.0, 44.318]], "sites_fractional": [["Si", 0.999, 0.5048, 0.617], ["Si", 0.164, 0.8365, 0.6177], ["Si", 0.0009, 0.0021, 0.6193], ["Si", 0.1678, 0.3414, 0.6197], ["Si", 0.3296, 0.6726, 0.6197], ["Si", 0.3332, 0.1754, 0.6201], ["Si", 0.5004, 0.5053, 0.617], ["Si", 0.6643, 0.8351, 0.6207], ["Si", 0.5012, 0.0081, 0.6173], ["Si", 0.6661, 0.3385, 0.6166], ["Si", 0.8358, 0.6726, 0.6181], ["Si", 0.8294, 0.1709, 0.6191], ["C", 0.1662, 0.6722, 0.6035], ["C", 0.332, 0.0054, 0.6055], ["C", 0.1656, 0.1718, 0.6056], ["C", 0.3329, 0.5069, 0.6045], ["C", 0.4994, 0.838, 0.6055], ["C", 0.4987, 0.3369, 0.6036], ["C", 0.6683, 0.6722, 0.6047], ["C", 0.8325, 0.0031, 0.6064], ["C", 0.6664, 0.171, 0.6028], ["C", 0.8322, 0.5049, 0.6037], ["C", 0.0004, 0.8378, 0.6032], ["C", 0.9986, 0.3352, 0.6049], ["Si", 0.1668, 0.6677, 0.5613], ["Si", 0.3329, 0.0011, 0.5619], ["Si", 0.1664, 0.1676, 0.5623], ["Si", 0.3328, 0.5013, 0.5618], ["Si", 0.5, 0.8338, 0.5621], ["Si", 0.4993, 0.3334, 0.5613], ["Si", 0.6671, 0.6681, 0.5618], ["Si", 0.8331, 0.0003, 0.5625], ["Si", 0.6667, 0.1671, 0.5609], ["Si", 0.833, 0.501, 0.5613], ["Si", 0.0001, 0.834, 0.5612], ["Si", 0.9998, 0.3331, 0.5619], ["C", 0.1667, 0.5, 0.5475], ["C", 0.3333, 0.8333, 0.5475], ["C", 0.1667, 1.0, 0.5475], ["C", 0.3333, 0.3333, 0.5475], ["C", 0.5, 0.6667, 0.5475], ["C", 0.5, 0.1667, 0.5475], ["C", 0.6667, 0.5, 0.5475], ["C", 0.8333, 0.8333, 0.5475], ["C", 0.6667, 1.0, 0.5475], ["C", 0.8333, 0.3333, 0.5475], ["C", 0.0, 0.6667, 0.5475], ["C", 0.0, 0.1667, 0.5475], ["Si", 0.1667, 0.5, 0.5047], ["Si", 0.3333, 0.8333, 0.5047], ["Si", 0.1667, 1.0, 0.5047], ["Si", 0.3333, 0.3333, 0.5047], ["Si", 0.5, 0.6667, 0.5047], ["Si", 0.5, 0.1667, 0.5047], ["Si", 0.6667, 0.5, 0.5047], ["Si", 0.8333, 0.8333, 0.5047], ["Si", 0.6667, 1.0, 0.5047], ["Si", 0.8333, 0.3333, 0.5047], ["Si", 0.0, 0.6667, 0.5047], ["Si", 0.0, 0.1667, 0.5047], ["C", 0.1667, 0.6667, 0.4905], ["C", 0.3333, 0.0, 0.4905], ["C", 0.1667, 0.1667, 0.4905], ["C", 0.3333, 0.5, 0.4905], ["C", 0.5, 0.8333, 0.4905], ["C", 0.5, 0.3333, 0.4905], ["C", 0.6667, 0.6667, 0.4905], ["C", 0.8333, 0.0, 0.4905], ["C", 0.6667, 0.1667, 0.4905], ["C", 0.8333, 0.5, 0.4905], ["C", 0.0, 0.8333, 0.4905], ["C", 0.0, 0.3333, 0.4905], ["Si", 0.1667, 0.6667, 0.4479], ["Si", 0.3333, 0.0, 0.4479], ["Si", 0.1667, 0.1667, 0.4479], ["Si", 0.3333, 0.5, 0.4479], ["Si", 0.5, 0.8333, 0.4479], ["Si", 0.5, 0.3333, 0.4479], ["Si", 0.6667, 0.6667, 0.4479], ["Si", 0.8333, 0.0, 0.4479], ["Si", 0.6667, 0.1667, 0.4479], ["Si", 0.8333, 0.5, 0.4479], ["Si", 0.0, 0.8333, 0.4479], ["Si", 0.0, 0.3333, 0.4479], ["C", 1.0, 0.5, 0.4338], ["C", 0.1667, 0.8333, 0.4338], ["C", 0.0, 0.0, 0.4338], ["C", 0.1667, 0.3333, 0.4338], ["C", 0.3333, 0.6667, 0.4338], ["C", 0.3333, 0.1667, 0.4338], ["C", 0.5, 0.5, 0.4338], ["C", 0.6667, 0.8333, 0.4338], ["C", 0.5, 1.0, 0.4338], ["C", 0.6667, 0.3333, 0.4338], ["C", 0.8333, 0.6667, 0.4338], ["C", 0.8333, 0.1667, 0.4338], ["Si", 1.0, 0.5, 0.3911], ["Si", 0.1667, 0.8333, 0.3911], ["Si", 0.0, 0.0, 0.3911], ["Si", 0.1667, 0.3333, 0.3911], ["Si", 0.3333, 0.6667, 0.3911], ["Si", 0.3333, 0.1667, 0.3911], ["Si", 0.5, 0.5, 0.3911], ["Si", 0.6667, 0.8333, 0.3911], ["Si", 0.5, 1.0, 0.3911], ["Si", 0.6667, 0.3333, 0.3911], ["Si", 0.8333, 0.6667, 0.3911], ["Si", 0.8333, 0.1667, 0.3911], ["C", 0.1667, 0.6667, 0.3769], ["C", 0.3333, 0.0, 0.3769], ["C", 0.1667, 0.1667, 0.3769], ["C", 0.3333, 0.5, 0.3769], ["C", 0.5, 0.8333, 0.3769], ["C", 0.5, 0.3333, 0.3769], ["C", 0.6667, 0.6667, 0.3769], ["C", 0.8333, 0.0, 0.3769], ["C", 0.6667, 0.1667, 0.3769], ["C", 0.8333, 0.5, 0.3769], ["C", 0.0, 0.8333, 0.3769], ["C", 0.0, 0.3333, 0.3769], ["H", 0.1667, 0.6667, 0.3527], ["H", 0.3333, 0.0, 0.3527], ["H", 0.1667, 0.1667, 0.3527], ["H", 0.3333, 0.5, 0.3527], ["H", 0.5, 0.8333, 0.3527], ["H", 0.5, 0.3333, 0.3527], ["H", 0.6667, 0.6667, 0.3527], ["H", 0.8333, 0.0, 0.3527], ["H", 0.6667, 0.1667, 0.3527], ["H", 0.8333, 0.5, 0.3527], ["H", 0.0, 0.8333, 0.3527], ["H", 0.0, 0.3333, 0.3527], ["Si", 0.9989, 0.4982, 0.0016], ["Si", 0.1639, 0.8313, 0.0003], ["Si", 0.9999, 0.0018, 0.0016], ["Si", 0.1616, 0.3302, 0.0026], ["Si", 0.331, 0.6639, 0.9992], ["Si", 0.3307, 0.1663, 0.0003], ["Si", 0.4976, 0.4968, 0.998], ["Si", 0.6678, 0.8353, 0.9998], ["Si", 0.4977, 0.9994, 0.0001], ["Si", 0.6648, 0.3384, 0.9978], ["Si", 0.8351, 0.6702, 0.9986], ["Si", 0.8294, 0.1659, 0.0024], ["C", 0.1661, 0.6648, 0.0143], ["C", 0.331, 0.9989, 0.0138], ["C", 0.1656, 0.167, 0.0155], ["C", 0.3319, 0.498, 0.0134], ["C", 0.4983, 0.8311, 0.0137], ["C", 0.4986, 0.3334, 0.0139], ["C", 0.6655, 0.6657, 0.0126], ["C", 0.8314, 0.0004, 0.0152], ["C", 0.6637, 0.1693, 0.0136], ["C", 0.8336, 0.5026, 0.0133], ["C", 0.9985, 0.8335, 0.0146], ["C", 0.9971, 0.3323, 0.016], ["Si", 0.1669, 0.6664, 0.0569], ["Si", 0.333, 0.9999, 0.0566], ["Si", 0.1667, 0.1668, 0.0575], ["Si", 0.3337, 0.4999, 0.0566], ["Si", 0.4996, 0.8327, 0.0565], ["Si", 0.5001, 0.3335, 0.0564], ["Si", 0.6665, 0.6662, 0.056], ["Si", 0.8327, 0.9998, 0.0573], ["Si", 0.6657, 0.1676, 0.0565], ["Si", 0.8331, 0.5007, 0.0564], ["Si", 0.9994, 0.8329, 0.0569], ["Si", 0.9995, 0.3333, 0.0579], ["C", 0.1667, 0.5, 0.0709], ["C", 0.3333, 0.8333, 0.0709], ["C", 0.1667, 1.0, 0.0709], ["C", 0.3333, 0.3333, 0.0709], ["C", 0.5, 0.6667, 0.0709], ["C", 0.5, 0.1667, 0.0709], ["C", 0.6667, 0.5, 0.0709], ["C", 0.8333, 0.8333, 0.0709], ["C", 0.6667, 1.0, 0.0709], ["C", 0.8333, 0.3333, 0.0709], ["C", 0.0, 0.6667, 0.0709], ["C", 0.0, 0.1667, 0.0709], ["Si", 0.1667, 0.5, 0.1136], ["Si", 0.3333, 0.8333, 0.1136], ["Si", 0.1667, 1.0, 0.1136], ["Si", 0.3333, 0.3333, 0.1136], ["Si", 0.5, 0.6667, 0.1136], ["Si", 0.5, 0.1667, 0.1136], ["Si", 0.6667, 0.5, 0.1136], ["Si", 0.8333, 0.8333, 0.1136], ["Si", 0.6667, 1.0, 0.1136], ["Si", 0.8333, 0.3333, 0.1136], ["Si", 0.0, 0.6667, 0.1136], ["Si", 0.0, 0.1667, 0.1136], ["C", 0.1667, 0.6667, 0.1279], ["C", 0.3333, 0.0, 0.1279], ["C", 0.1667, 0.1667, 0.1279], ["C", 0.3333, 0.5, 0.1279], ["C", 0.5, 0.8333, 0.1279], ["C", 0.5, 0.3333, 0.1279], ["C", 0.6667, 0.6667, 0.1279], ["C", 0.8333, 0.0, 0.1279], ["C", 0.6667, 0.1667, 0.1279], ["C", 0.8333, 0.5, 0.1279], ["C", 0.0, 0.8333, 0.1279], ["C", 0.0, 0.3333, 0.1279], ["Si", 0.1667, 0.6667, 0.1705], ["Si", 0.3333, 0.0, 0.1705], ["Si", 0.1667, 0.1667, 0.1705], ["Si", 0.3333, 0.5, 0.1705], ["Si", 0.5, 0.8333, 0.1705], ["Si", 0.5, 0.3333, 0.1705], ["Si", 0.6667, 0.6667, 0.1705], ["Si", 0.8333, 0.0, 0.1705], ["Si", 0.6667, 0.1667, 0.1705], ["Si", 0.8333, 0.5, 0.1705], ["Si", 0.0, 0.8333, 0.1705], ["Si", 0.0, 0.3333, 0.1705], ["C", 1.0, 0.5, 0.1845], ["C", 0.1667, 0.8333, 0.1845], ["C", 0.0, 0.0, 0.1845], ["C", 0.1667, 0.3333, 0.1845], ["C", 0.3333, 0.6667, 0.1845], ["C", 0.3333, 0.1667, 0.1845], ["C", 0.5, 0.5, 0.1845], ["C", 0.6667, 0.8333, 0.1845], ["C", 0.5, 1.0, 0.1845], ["C", 0.6667, 0.3333, 0.1845], ["C", 0.8333, 0.6667, 0.1845], ["C", 0.8333, 0.1667, 0.1845], ["Si", 1.0, 0.5, 0.2273], ["Si", 0.1667, 0.8333, 0.2273], ["Si", 0.0, 0.0, 0.2273], ["Si", 0.1667, 0.3333, 0.2273], ["Si", 0.3333, 0.6667, 0.2273], ["Si", 0.3333, 0.1667, 0.2273], ["Si", 0.5, 0.5, 0.2273], ["Si", 0.6667, 0.8333, 0.2273], ["Si", 0.5, 1.0, 0.2273], ["Si", 0.6667, 0.3333, 0.2273], ["Si", 0.8333, 0.6667, 0.2273], ["Si", 0.8333, 0.1667, 0.2273], ["C", 0.1667, 0.6667, 0.2415], ["C", 0.3333, 0.0, 0.2415], ["C", 0.1667, 0.1667, 0.2415], ["C", 0.3333, 0.5, 0.2415], ["C", 0.5, 0.8333, 0.2415], ["C", 0.5, 0.3333, 0.2415], ["C", 0.6667, 0.6667, 0.2415], ["C", 0.8333, 0.0, 0.2415], ["C", 0.6667, 0.1667, 0.2415], ["C", 0.8333, 0.5, 0.2415], ["C", 0.0, 0.8333, 0.2415], ["C", 0.0, 0.3333, 0.2415], ["H", 0.1667, 0.6667, 0.2656], ["H", 0.3333, 0.0, 0.2656], ["H", 0.1667, 0.1667, 0.2656], ["H", 0.3333, 0.5, 0.2656], ["H", 0.5, 0.8333, 0.2656], ["H", 0.5, 0.3333, 0.2656], ["H", 0.6667, 0.6667, 0.2656], ["H", 0.8333, 0.0, 0.2656], ["H", 0.6667, 0.1667, 0.2656], ["H", 0.8333, 0.5, 0.2656], ["H", 0.0, 0.8333, 0.2656], ["H", 0.0, 0.3333, 0.2656], ["O", 0.1778, 0.2695, 0.7586], ["Zr", 0.2921, 0.2881, 0.9322], ["O", 0.2779, 0.4711, 0.9154], ["O", 0.4223, 0.5253, 0.7583], ["O", 0.2423, 0.5615, 0.8556], ["Zr", 0.1381, 0.1024, 0.8545], ["O", 0.6465, 0.2049, 0.7042], ["O", 0.3157, 0.1705, 0.9642], ["Zr", 0.4903, 0.0447, 0.8542], ["O", 0.6933, 0.0429, 0.8473], ["O", 0.5081, 0.0983, 0.8109], ["O", 0.2009, 0.6827, 0.7097], ["Zr", 0.3417, 0.8561, 0.6887], ["O", 0.1819, 0.3609, 0.6568], ["Si", 0.962, 0.8166, 0.8218], ["O", 0.6563, 0.2932, 0.769], ["O", 0.0931, 0.6464, 0.8218], ["Si", 0.2647, 0.9988, 0.7464], ["Si", 0.9871, 0.3222, 0.9508], ["O", 0.5412, 0.6435, 0.7053], ["O", 0.9035, 0.0214, 0.7675], ["O", 0.6559, 0.8266, 0.6573], ["O", 0.2434, 0.4222, 0.711], ["Si", 0.629, 0.813, 0.6939], ["O", 0.931, 0.4177, 0.7087], ["O", 0.7815, 0.8862, 0.7115], ["Zr", 0.5263, 0.7067, 0.7935], ["O", 0.0038, 0.8435, 0.9093], ["O", 0.4985, 0.3948, 0.7196], ["O", 0.6635, 0.7012, 0.7606], ["O", 0.9985, 0.4746, 0.9638], ["Zr", 0.8771, 0.8256, 0.7422], ["O", 0.9082, 0.4909, 0.7643], ["Zr", 0.5899, 0.9371, 0.9309], ["O", 0.4914, 0.4873, 0.961], ["O", 0.9441, 0.7698, 0.7871], ["Zr", 0.7158, 0.7252, 0.8643], ["O", 0.7841, 0.4479, 0.8166], ["O", 0.1137, 0.0056, 0.752], ["O", 0.4681, 0.3444, 0.908], ["Zr", 0.6534, 0.4947, 0.9281], ["O", 0.9986, 0.8204, 0.7063], ["Si", 0.6608, 0.1822, 0.6693], ["O", 0.4544, 0.7564, 0.9112], ["Zr", 0.473, 0.3416, 0.8547], ["O", 0.5889, 0.0688, 0.8995], ["Zr", 0.1349, 0.3786, 0.877], ["O", 0.1685, 0.5099, 0.7604], ["Si", 0.0782, 0.1138, 0.7726], ["O", 0.5034, 0.9947, 0.9638], ["O", 0.6523, 0.5165, 0.8716], ["O", 0.9773, 0.3028, 0.9155], ["Zr", 0.1182, 0.4993, 0.6867], ["O", 0.2767, 0.3267, 0.8536], ["O", 0.3261, 0.6548, 0.9623], ["Si", 0.5006, 0.2142, 0.7892], ["O", 0.699, 0.7034, 0.9112], ["O", 0.5127, 0.0334, 0.6551], ["Zr", 0.8001, 0.1746, 0.8814], ["O", 0.8607, 0.6919, 0.6549], ["O", 0.5268, 0.8793, 0.7029], ["O", 0.1696, 0.6418, 0.9135], ["O", 0.0042, 0.5102, 0.6529], ["O", 0.3361, 0.196, 0.6569], ["Zr", 0.1213, 0.6536, 0.7762], ["Zr", 0.8301, 0.481, 0.8598], ["O", 0.799, 0.1701, 0.6561], ["O", 0.6547, 0.2769, 0.8645], ["O", 0.6684, 0.3651, 0.9616], ["O", 0.3517, 0.1278, 0.8623], ["O", 0.6468, 0.9109, 0.7951], ["O", 0.3142, 0.683, 0.6564], ["O", 0.1345, 0.3217, 0.9647], ["Si", 0.8105, 0.3687, 0.7894], ["O", 0.1211, 0.9265, 0.8342], ["Si", 0.2524, 0.4337, 0.7477], ["O", 0.3312, 0.6978, 0.8019], ["Si", 0.5757, 0.566, 0.7339], ["O", 0.6853, 0.8539, 0.9629], ["O", 0.8613, 0.2557, 0.798], ["Zr", 0.3703, 0.3656, 0.6827], ["O", 0.841, 0.6795, 0.9608], ["O", 0.9467, 0.3856, 0.8658], ["O", 0.3115, 0.0006, 0.7122], ["O", 0.8616, 0.8931, 0.8334], ["Si", 0.3068, 0.6315, 0.9256], ["Si", 0.254, 0.6893, 0.8348], ["O", 0.5012, 0.502, 0.6535], ["O", 0.8434, 0.183, 0.9651], ["Zr", 0.7572, 0.4013, 0.725], ["Zr", 0.0257, 0.6905, 0.9298], ["O", 0.748, 0.5891, 0.728], ["O", 0.15, 0.1717, 0.9012], ["O", 0.6653, 0.324, 0.6535], ["O", 0.7916, 0.9994, 0.9088], ["O", 0.977, 0.1679, 0.8588], ["O", 0.4839, 0.3302, 0.8096], ["O", 0.8445, 0.5233, 0.9098], ["O", 0.0829, 0.1316, 0.8088], ["O", 0.3424, 0.8391, 0.8528], ["Zr", 0.8348, 0.0635, 0.8116], ["Zr", 0.8689, 0.8869, 0.9321], ["O", 0.5591, 0.6532, 0.8346], ["O", 0.8843, 0.6936, 0.8489], ["O", 0.1481, 0.8092, 0.9644], ["O", 0.005, 0.978, 0.6561], ["O", 0.1518, 0.8394, 0.6559], ["Si", 0.9996, 0.8328, 0.6707], ["O", 0.3773, 0.1433, 0.7642], ["O", 0.9981, 0.006, 0.9653], ["O", 0.2366, 0.8532, 0.763]]}, "structure_after_r2scan": {"lattice_angstrom": [[9.228, 5.328, 0.0], [-9.228, 5.328, 0.0], [0.0, 0.0, 44.318]], "sites_fractional": [["Si", 0.0002, 0.5016, 0.6171], ["Si", 0.1655, 0.8333, 0.6172], ["Si", 0.0019, 0.9986, 0.6191], ["Si", 0.1689, 0.3374, 0.6193], ["Si", 0.3309, 0.6689, 0.619], ["Si", 0.3339, 0.1713, 0.6194], ["Si", 0.5012, 0.5017, 0.6169], ["Si", 0.6658, 0.8315, 0.6206], ["Si", 0.5021, 0.0044, 0.617], ["Si", 0.6666, 0.3346, 0.6166], ["Si", 0.8368, 0.6693, 0.6179], ["Si", 0.8304, 0.1675, 0.6186], ["C", 0.1669, 0.6689, 0.6034], ["C", 0.3333, 0.0023, 0.6052], ["C", 0.1661, 0.1682, 0.6053], ["C", 0.334, 0.5036, 0.6042], ["C", 0.501, 0.8352, 0.6055], ["C", 0.4999, 0.334, 0.6035], ["C", 0.669, 0.669, 0.6047], ["C", 0.8335, 0.0, 0.6064], ["C", 0.6669, 0.168, 0.6026], ["C", 0.8329, 0.5015, 0.6039], ["C", 0.0014, 0.8349, 0.603], ["C", 0.9995, 0.3324, 0.6047], ["Si", 0.1668, 0.6671, 0.5613], ["Si", 0.3331, 0.0005, 0.5618], ["Si", 0.1664, 0.1669, 0.5622], ["Si", 0.333, 0.5007, 0.5618], ["Si", 0.5003, 0.8333, 0.5621], ["Si", 0.4996, 0.333, 0.5613], ["Si", 0.6673, 0.6674, 0.5618], ["Si", 0.8334, 0.9998, 0.5625], ["Si", 0.6668, 0.1667, 0.5609], ["Si", 0.8331, 0.5004, 0.5614], ["Si", 0.0002, 0.8335, 0.5611], ["Si", 0.9999, 0.3326, 0.5619], ["C", 0.1667, 0.5, 0.5475], ["C", 0.3333, 0.8333, 0.5475], ["C", 0.1667, 1.0, 0.5475], ["C", 0.3333, 0.3333, 0.5475], ["C", 0.5, 0.6667, 0.5475], ["C", 0.5, 0.1667, 0.5475], ["C", 0.6667, 0.5, 0.5475], ["C", 0.8333, 0.8333, 0.5475], ["C", 0.6667, 1.0, 0.5475], ["C", 0.8333, 0.3333, 0.5475], ["C", 0.0, 0.6667, 0.5475], ["C", 0.0, 0.1667, 0.5475], ["Si", 0.1667, 0.5, 0.5047], ["Si", 0.3333, 0.8333, 0.5047], ["Si", 0.1667, 1.0, 0.5047], ["Si", 0.3333, 0.3333, 0.5047], ["Si", 0.5, 0.6667, 0.5047], ["Si", 0.5, 0.1667, 0.5047], ["Si", 0.6667, 0.5, 0.5047], ["Si", 0.8333, 0.8333, 0.5047], ["Si", 0.6667, 1.0, 0.5047], ["Si", 0.8333, 0.3333, 0.5047], ["Si", 0.0, 0.6667, 0.5047], ["Si", 0.0, 0.1667, 0.5047], ["C", 0.1667, 0.6667, 0.4905], ["C", 0.3333, 0.0, 0.4905], ["C", 0.1667, 0.1667, 0.4905], ["C", 0.3333, 0.5, 0.4905], ["C", 0.5, 0.8333, 0.4905], ["C", 0.5, 0.3333, 0.4905], ["C", 0.6667, 0.6667, 0.4905], ["C", 0.8333, 0.0, 0.4905], ["C", 0.6667, 0.1667, 0.4905], ["C", 0.8333, 0.5, 0.4905], ["C", 0.0, 0.8333, 0.4905], ["C", 0.0, 0.3333, 0.4905], ["Si", 0.1667, 0.6667, 0.4479], ["Si", 0.3333, 0.0, 0.4479], ["Si", 0.1667, 0.1667, 0.4479], ["Si", 0.3333, 0.5, 0.4479], ["Si", 0.5, 0.8333, 0.4479], ["Si", 0.5, 0.3333, 0.4479], ["Si", 0.6667, 0.6667, 0.4479], ["Si", 0.8333, 0.0, 0.4479], ["Si", 0.6667, 0.1667, 0.4479], ["Si", 0.8333, 0.5, 0.4479], ["Si", 0.0, 0.8333, 0.4479], ["Si", 0.0, 0.3333, 0.4479], ["C", 1.0, 0.5, 0.4338], ["C", 0.1667, 0.8333, 0.4338], ["C", 0.0, 0.0, 0.4338], ["C", 0.1667, 0.3333, 0.4338], ["C", 0.3333, 0.6667, 0.4338], ["C", 0.3333, 0.1667, 0.4338], ["C", 0.5, 0.5, 0.4338], ["C", 0.6667, 0.8333, 0.4338], ["C", 0.5, 1.0, 0.4338], ["C", 0.6667, 0.3333, 0.4338], ["C", 0.8333, 0.6667, 0.4338], ["C", 0.8333, 0.1667, 0.4338], ["Si", 1.0, 0.5, 0.3911], ["Si", 0.1667, 0.8333, 0.3911], ["Si", 0.0, 0.0, 0.3911], ["Si", 0.1667, 0.3333, 0.3911], ["Si", 0.3333, 0.6667, 0.3911], ["Si", 0.3333, 0.1667, 0.3911], ["Si", 0.5, 0.5, 0.3911], ["Si", 0.6667, 0.8333, 0.3911], ["Si", 0.5, 1.0, 0.3911], ["Si", 0.6667, 0.3333, 0.3911], ["Si", 0.8333, 0.6667, 0.3911], ["Si", 0.8333, 0.1667, 0.3911], ["C", 0.1667, 0.6667, 0.3769], ["C", 0.3333, 0.0, 0.3769], ["C", 0.1667, 0.1667, 0.3769], ["C", 0.3333, 0.5, 0.3769], ["C", 0.5, 0.8333, 0.3769], ["C", 0.5, 0.3333, 0.3769], ["C", 0.6667, 0.6667, 0.3769], ["C", 0.8333, 0.0, 0.3769], ["C", 0.6667, 0.1667, 0.3769], ["C", 0.8333, 0.5, 0.3769], ["C", 0.0, 0.8333, 0.3769], ["C", 0.0, 0.3333, 0.3769], ["H", 0.1667, 0.6667, 0.3527], ["H", 0.3333, 0.0, 0.3527], ["H", 0.1667, 0.1667, 0.3527], ["H", 0.3333, 0.5, 0.3527], ["H", 0.5, 0.8333, 0.3527], ["H", 0.5, 0.3333, 0.3527], ["H", 0.6667, 0.6667, 0.3527], ["H", 0.8333, 0.0, 0.3527], ["H", 0.6667, 0.1667, 0.3527], ["H", 0.8333, 0.5, 0.3527], ["H", 0.0, 0.8333, 0.3527], ["H", 0.0, 0.3333, 0.3527], ["Si", 0.0001, 0.4965, 0.0012], ["Si", 0.1648, 0.8302, 0.0002], ["Si", 0.0005, 0.0002, 0.0013], ["Si", 0.1626, 0.329, 0.0024], ["Si", 0.3321, 0.6632, 0.9993], ["Si", 0.3316, 0.1644, 0.0003], ["Si", 0.4987, 0.4948, 0.9979], ["Si", 0.6681, 0.8329, 0.0001], ["Si", 0.4984, 0.9981, 0.0], ["Si", 0.6655, 0.3351, 0.998], ["Si", 0.8355, 0.6675, 0.9987], ["Si", 0.8303, 0.1647, 0.0022], ["C", 0.1667, 0.6636, 0.0141], ["C", 0.3318, 0.9976, 0.0138], ["C", 0.1663, 0.1656, 0.0152], ["C", 0.3329, 0.4971, 0.0131], ["C", 0.4991, 0.8302, 0.0136], ["C", 0.4995, 0.3316, 0.0138], ["C", 0.666, 0.6637, 0.0125], ["C", 0.8323, 0.9992, 0.0149], ["C", 0.6646, 0.1674, 0.0137], ["C", 0.8344, 0.5004, 0.0131], ["C", 0.9991, 0.8321, 0.0144], ["C", 0.998, 0.3311, 0.0159], ["Si", 0.1668, 0.6661, 0.0567], ["Si", 0.3331, 0.9996, 0.0565], ["Si", 0.1667, 0.1664, 0.0573], ["Si", 0.3338, 0.4995, 0.0564], ["Si", 0.4997, 0.8325, 0.0564], ["Si", 0.5001, 0.3331, 0.0563], ["Si", 0.6664, 0.6657, 0.056], ["Si", 0.8329, 0.9996, 0.0572], ["Si", 0.6658, 0.1671, 0.0565], ["Si", 0.8334, 0.5003, 0.0563], ["Si", 0.9995, 0.8327, 0.0567], ["Si", 0.9996, 0.333, 0.0578], ["C", 0.1667, 0.5, 0.0709], ["C", 0.3333, 0.8333, 0.0709], ["C", 0.1667, 1.0, 0.0709], ["C", 0.3333, 0.3333, 0.0709], ["C", 0.5, 0.6667, 0.0709], ["C", 0.5, 0.1667, 0.0709], ["C", 0.6667, 0.5, 0.0709], ["C", 0.8333, 0.8333, 0.0709], ["C", 0.6667, 1.0, 0.0709], ["C", 0.8333, 0.3333, 0.0709], ["C", 0.0, 0.6667, 0.0709], ["C", 0.0, 0.1667, 0.0709], ["Si", 0.1667, 0.5, 0.1136], ["Si", 0.3333, 0.8333, 0.1136], ["Si", 0.1667, 1.0, 0.1136], ["Si", 0.3333, 0.3333, 0.1136], ["Si", 0.5, 0.6667, 0.1136], ["Si", 0.5, 0.1667, 0.1136], ["Si", 0.6667, 0.5, 0.1136], ["Si", 0.8333, 0.8333, 0.1136], ["Si", 0.6667, 1.0, 0.1136], ["Si", 0.8333, 0.3333, 0.1136], ["Si", 0.0, 0.6667, 0.1136], ["Si", 0.0, 0.1667, 0.1136], ["C", 0.1667, 0.6667, 0.1279], ["C", 0.3333, 0.0, 0.1279], ["C", 0.1667, 0.1667, 0.1279], ["C", 0.3333, 0.5, 0.1279], ["C", 0.5, 0.8333, 0.1279], ["C", 0.5, 0.3333, 0.1279], ["C", 0.6667, 0.6667, 0.1279], ["C", 0.8333, 0.0, 0.1279], ["C", 0.6667, 0.1667, 0.1279], ["C", 0.8333, 0.5, 0.1279], ["C", 0.0, 0.8333, 0.1279], ["C", 0.0, 0.3333, 0.1279], ["Si", 0.1667, 0.6667, 0.1705], ["Si", 0.3333, 0.0, 0.1705], ["Si", 0.1667, 0.1667, 0.1705], ["Si", 0.3333, 0.5, 0.1705], ["Si", 0.5, 0.8333, 0.1705], ["Si", 0.5, 0.3333, 0.1705], ["Si", 0.6667, 0.6667, 0.1705], ["Si", 0.8333, 0.0, 0.1705], ["Si", 0.6667, 0.1667, 0.1705], ["Si", 0.8333, 0.5, 0.1705], ["Si", 0.0, 0.8333, 0.1705], ["Si", 0.0, 0.3333, 0.1705], ["C", 1.0, 0.5, 0.1845], ["C", 0.1667, 0.8333, 0.1845], ["C", 0.0, 0.0, 0.1845], ["C", 0.1667, 0.3333, 0.1845], ["C", 0.3333, 0.6667, 0.1845], ["C", 0.3333, 0.1667, 0.1845], ["C", 0.5, 0.5, 0.1845], ["C", 0.6667, 0.8333, 0.1845], ["C", 0.5, 1.0, 0.1845], ["C", 0.6667, 0.3333, 0.1845], ["C", 0.8333, 0.6667, 0.1845], ["C", 0.8333, 0.1667, 0.1845], ["Si", 1.0, 0.5, 0.2273], ["Si", 0.1667, 0.8333, 0.2273], ["Si", 0.0, 0.0, 0.2273], ["Si", 0.1667, 0.3333, 0.2273], ["Si", 0.3333, 0.6667, 0.2273], ["Si", 0.3333, 0.1667, 0.2273], ["Si", 0.5, 0.5, 0.2273], ["Si", 0.6667, 0.8333, 0.2273], ["Si", 0.5, 1.0, 0.2273], ["Si", 0.6667, 0.3333, 0.2273], ["Si", 0.8333, 0.6667, 0.2273], ["Si", 0.8333, 0.1667, 0.2273], ["C", 0.1667, 0.6667, 0.2415], ["C", 0.3333, 0.0, 0.2415], ["C", 0.1667, 0.1667, 0.2415], ["C", 0.3333, 0.5, 0.2415], ["C", 0.5, 0.8333, 0.2415], ["C", 0.5, 0.3333, 0.2415], ["C", 0.6667, 0.6667, 0.2415], ["C", 0.8333, 0.0, 0.2415], ["C", 0.6667, 0.1667, 0.2415], ["C", 0.8333, 0.5, 0.2415], ["C", 0.0, 0.8333, 0.2415], ["C", 0.0, 0.3333, 0.2415], ["H", 0.1667, 0.6667, 0.2656], ["H", 0.3333, 0.0, 0.2656], ["H", 0.1667, 0.1667, 0.2656], ["H", 0.3333, 0.5, 0.2656], ["H", 0.5, 0.8333, 0.2656], ["H", 0.5, 0.3333, 0.2656], ["H", 0.6667, 0.6667, 0.2656], ["H", 0.8333, 0.0, 0.2656], ["H", 0.6667, 0.1667, 0.2656], ["H", 0.8333, 0.5, 0.2656], ["H", 0.0, 0.8333, 0.2656], ["H", 0.0, 0.3333, 0.2656], ["O", 0.1819, 0.2543, 0.7578], ["Zr", 0.3062, 0.2939, 0.9332], ["O", 0.2823, 0.471, 0.9161], ["O", 0.4293, 0.5099, 0.7578], ["O", 0.2659, 0.5619, 0.8586], ["Zr", 0.1525, 0.0961, 0.8542], ["O", 0.652, 0.1952, 0.7042], ["O", 0.3193, 0.1674, 0.9639], ["Zr", 0.5048, 0.0439, 0.8548], ["O", 0.7006, 0.0242, 0.8471], ["O", 0.5285, 0.0965, 0.8112], ["O", 0.2061, 0.6726, 0.7092], ["Zr", 0.347, 0.8458, 0.6885], ["O", 0.1839, 0.3537, 0.6564], ["Si", 0.9766, 0.8001, 0.822], ["O", 0.6694, 0.2808, 0.7684], ["O", 0.1081, 0.6347, 0.8237], ["Si", 0.276, 0.9845, 0.747], ["Si", 0.9899, 0.3193, 0.9505], ["O", 0.5504, 0.6339, 0.7054], ["O", 0.9119, 0.0029, 0.7674], ["O", 0.6606, 0.8204, 0.6573], ["O", 0.249, 0.4125, 0.711], ["Si", 0.6358, 0.8033, 0.6939], ["O", 0.9387, 0.4035, 0.7082], ["O", 0.7879, 0.8739, 0.7117], ["Zr", 0.5328, 0.6806, 0.7943], ["O", 0.0044, 0.8397, 0.9089], ["O", 0.5067, 0.3837, 0.7187], ["O", 0.6734, 0.6814, 0.7609], ["O", 0.0021, 0.4729, 0.9632], ["Zr", 0.8859, 0.8136, 0.7418], ["O", 0.9205, 0.4752, 0.7644], ["Zr", 0.593, 0.9348, 0.932], ["O", 0.4943, 0.4821, 0.9606], ["O", 0.9657, 0.7505, 0.7873], ["Zr", 0.7284, 0.7045, 0.8636], ["O", 0.7986, 0.4298, 0.8169], ["O", 0.1246, 0.9905, 0.7526], ["O", 0.4759, 0.3478, 0.9071], ["Zr", 0.6631, 0.4852, 0.9279], ["O", 0.0069, 0.8155, 0.7057], ["Si", 0.6622, 0.1754, 0.6691], ["O", 0.4631, 0.754, 0.9114], ["Zr", 0.4793, 0.3562, 0.8506], ["O", 0.5935, 0.0562, 0.8987], ["Zr", 0.1492, 0.3701, 0.8774], ["O", 0.1788, 0.5003, 0.7611], ["Si", 0.0865, 0.099, 0.7724], ["O", 0.5036, 0.9941, 0.9636], ["O", 0.6691, 0.4974, 0.8709], ["O", 0.9833, 0.2985, 0.9151], ["Zr", 0.1243, 0.4902, 0.6858], ["O", 0.2788, 0.3232, 0.849], ["O", 0.3296, 0.6556, 0.9623], ["Si", 0.5154, 0.2057, 0.7887], ["O", 0.7028, 0.6904, 0.9094], ["O", 0.5143, 0.0266, 0.655], ["Zr", 0.8119, 0.1602, 0.8809], ["O", 0.8637, 0.6884, 0.6547], ["O", 0.532, 0.8679, 0.7027], ["O", 0.1797, 0.6479, 0.9131], ["O", 0.0076, 0.5056, 0.6531], ["O", 0.3372, 0.1881, 0.6563], ["Zr", 0.1294, 0.6425, 0.7781], ["Zr", 0.8523, 0.4675, 0.8602], ["O", 0.8006, 0.1654, 0.6556], ["O", 0.6911, 0.2629, 0.866], ["O", 0.6702, 0.3565, 0.9615], ["O", 0.3746, 0.1411, 0.859], ["O", 0.6537, 0.8832, 0.7961], ["O", 0.3172, 0.6765, 0.6558], ["O", 0.1364, 0.3186, 0.9645], ["Si", 0.8229, 0.3514, 0.7893], ["O", 0.1319, 0.9162, 0.8354], ["Si", 0.258, 0.4208, 0.7478], ["O", 0.3438, 0.6815, 0.8034], ["Si", 0.5849, 0.5528, 0.7332], ["O", 0.6842, 0.8455, 0.963], ["O", 0.8693, 0.2335, 0.7965], ["Zr", 0.3742, 0.3555, 0.6824], ["O", 0.8417, 0.6738, 0.9605], ["O", 0.9697, 0.3719, 0.8633], ["O", 0.3188, 0.9898, 0.7124], ["O", 0.8635, 0.8646, 0.8309], ["Si", 0.3135, 0.6323, 0.9257], ["Si", 0.2713, 0.682, 0.8365], ["O", 0.5007, 0.4958, 0.6535], ["O", 0.8447, 0.1821, 0.9648], ["Zr", 0.768, 0.3899, 0.7252], ["Zr", 0.0332, 0.6903, 0.9299], ["O", 0.7587, 0.5775, 0.7266], ["O", 0.1734, 0.1864, 0.8993], ["O", 0.6642, 0.3163, 0.6536], ["O", 0.796, 0.9927, 0.9106], ["O", 0.9819, 0.1427, 0.8586], ["O", 0.5001, 0.3287, 0.8069], ["O", 0.8572, 0.5181, 0.9098], ["O", 0.091, 0.1145, 0.8086], ["O", 0.357, 0.8384, 0.8521], ["Zr", 0.8408, 0.0429, 0.8124], ["Zr", 0.866, 0.875, 0.9331], ["O", 0.5614, 0.6091, 0.8349], ["O", 0.9006, 0.6785, 0.8491], ["O", 0.152, 0.8113, 0.9641], ["O", 0.0075, 0.9733, 0.6559], ["O", 0.1552, 0.835, 0.6555], ["Si", 0.004, 0.8285, 0.6702], ["O", 0.3894, 0.1301, 0.7643], ["O", 0.9983, 0.0019, 0.9648], ["O", 0.2525, 0.8397, 0.7632]]}, "definitions": "The barrier for holes is the channel's valence edge less the insulator's, and that for electrons is the insulator's conduction edge less the channel's. By our own rule, the glass's valence edge passes over one filled level for every 20 anions, which in oxides usually puts it 0.2 to 0.7 eV under the highest, and with nitrogen can put it further. Its conduction edge passes over up to as many empty levels that are spread over fewer than ten atoms.", "run_times": ["r²SCAN and HSE06 on the channel's crystal (8 atoms): 8 s on 16 vCPUs (Intel Xeon).", "melt, quench and vibrations of the glass with PET-MAD, 6 runs (105 atoms): 1,181 to 1,304 s each on 4 vCPUs (Intel Xeon).", "r²SCAN relaxation of the glass in the DFT code, 6 runs (105 atoms): 92 to 478 s each on 16 vCPUs (AMD EPYC, Intel Xeon).", "levels of the glass in the DFT code, once with HSE06 and twice with dielectric-dependent PBE0, 6 runs (105 atoms): 206 to 408 s each on 16 vCPUs (AMD EPYC, Intel Xeon).", "melt and quench of the insulator on the channel with PET-MAD, 10 runs (279 atoms): 1,068 to 6,969 s each on 16 vCPUs (AMD EPYC).", "r²SCAN relaxation of the stack in the DFT code, 10 runs (375 atoms): 215 to 533 s each on 16 vCPUs (AMD EPYC, Intel Xeon)."]}